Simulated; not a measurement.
{"formula": "HoMnO3", "space_group": "P6_3cm", "property": "the elastic constants, and the bulk, shear and Young's moduli", "method": {"name": "small strains, starting from the crystal as relaxed in optB88-vdW", "program": "VASP 6.6.1", "run_in": "optB88-vdW", "as_run": ["VASP strained the relaxed crystal, in optB88-vdW."], "in_general": "The cell is strained slightly along each independent direction, its atoms are relaxed, and the elastic constants are read from the stresses, in the ground state's own method and magnetic order. The moduli are Hill's means for a dense polycrystal at 0 K. They say how a perfect crystal gives at first, and nothing of when it yields or breaks. Our DFT code, VASP or ABINIT gives the forces and stresses, and our own scripts fit the constants to them. Outside our DFT code they also relax the atoms, and they correct VASP's stress for its cutoff.", "caveats": ["Our PAW files hold the 4f electrons of Ho in the core, as those of a trivalent ion, so its 4f moments and levels are left out unless a method treats that shell by name."]}, "notes": ["VASP strained the relaxed crystal, in optB88-vdW."], "values": {"bulk_modulus_in_GPa": 164, "shear_modulus_in_GPa": 74, "Young's_modulus_in_GPa": 192}, "structure": {"cell": {"a": 6.091, "c": 11.493}, "sites": [["Ho", "2a", 0, 0, 0], ["Ho", "4b", "1/3", "2/3", 0.0476], ["Mn", "6c", 0.3338, 0, 0.2774], ["O", "2a", 0, 0, 0.3003], ["O", "4b", "1/3", "2/3", 0.2578], ["O", "6c", 0.304, 0, 0.1144], ["O", "6c", 0.3619, 0, 0.4401]], "relaxed_in": "optB88-vdW", "starting_structure": "a measured one from the Crystallography Open Database"}, "notes_on_the_results": {"notes": ["Elastic constants in GPa (atoms relaxed under strains of about 1%, x along a and y in the plane of a and b, averaged over magnetic domains): C₁₁ = 222, C₁₂ = 110, C₁₃ = 128, C₃₃ = 328, C₄₄ = 93.9.", "A polycrystal, by Hill's mean: bulk modulus 164 GPa, shear modulus 73.6 GPa, Young's modulus 192 GPa, Poisson's ratio 0.30."], "on_the_method": {"caveats": ["Its ground state is ferrimagnetic by opposed spins, unequal in size or number, on sites that are all alike in the starting structure."]}}, "run_times": {"this_calculation": ["The learned potential PET-OMat, finite-difference Hessian to precondition DFT's relaxation, 7 runs (30 atoms): 17 to 22 s each on 4 vCPUs (AMD EPYC), summing to 2.4 min.", "VASP, optB88-vdW relaxation in a fixed cell for the elastic constants, 7 runs (30 atoms, 144 k-points, spin-polarised): from 21 min (2 steps) to 2.0 h (7 steps) on 32 vCPUs (AMD EPYC), summing to 7.2 h.", "Together these used 229 vCPU-hours."]}}